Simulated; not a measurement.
{"formula": "Na3LuI6", "space_group": "C2", "property": "orbital make-up of the electronic states", "method": {"name": "r²SCAN+rVV10, with Löwdin's projections of the states", "program": "our DFT code", "known_error": "In our tests on 61 crystals, our DFT code and VASP agreed within 0.05 eV on a centre and 1 point on a share nine times in ten, but another choice of orbitals often changes a share by 10 to 60% of itself, and typically moves a centre by 0.1 eV, or by 0.3 for an early metal's d and 0.7 for a metal's p."}, "notes": ["Our DFT code projects the states on free atoms' orbitals, made orthogonal by Löwdin's method, and our own script averages over energy, so counts and shares are approximate.", "A shell's centre is the mean energy of the middle 80% of its filled states, over all its element's atoms, and its marks are the means around their 10% and 90% points. Its count includes its share of the bonds, so a formally empty shell has one too.", "Energies are from the valence-band top, and states are counted down to −12 eV, or −17 for Lu 5d and I 5p. A shell may have gaps between its marks, so its centre is a mean and needn't be a level. Weight in a distant band can pull a mark far out, and the centre too.", "The shares of the highest filled and the lowest empty state are means over any states that are degenerate with them. Those within 0.3 eV can differ, since a flatter band nearby can outweigh that state.", "The rest of the states lies in shells that aren't named, such as most elements' outer s, or in no orbital, as between the atoms. Most metals' empty p shells aren't projected on, so their neighbours' counts and shares take in part of that weight.", "The d shell of Lu is wide enough to take in part of the neighbours' states, so its weight in the filled states can be too high.", "r²SCAN puts Lu's filled 4f levels too high, so their centre is too shallow.", "These states are calculated without spin–orbit coupling, which would split I 5p and Lu 4f.", "The remaining notes are on the crystal's structure and ground state.", "The gap of a halide in r²SCAN+rVV10 is typically 25 to 35% too narrow, by our tests.", "With spin–orbit coupling a gap in r²SCAN+rVV10 is usually too narrow, so it needn't be nearer the real one than the gap without."], "structure": {"cell": {"a": 7.72, "b": 13.281, "c": 7.66, "beta": 110.14}, "sites": [["Na", "2a", 0, 0, 0], ["Na", "2a", 0, 0.3354, 0], ["Na", "2b", 0, 0.8397, 0.5], ["Lu", "2a", 0, 0.6673, 0], ["I", "4c", 0.2332, 0.6673, 0.7602], ["I", "4c", 0.2415, 0.8244, 0.2453], ["I", "4c", 0.2406, 0.5103, 0.2451]], "relaxed_in": "r²SCAN+rVV10", "starting_structure": "a calculated one, made by putting other elements into a structure from the Materials Project or the Crystallography Open Database and relaxing it with the learned potential PET-OMat"}, "values": {"filled_shells": {"Lu 5d": {"electrons_per_atom": 1.9, "centre_eV": null, "lower_mark_eV": null, "upper_mark_eV": -1.0}, "Lu 4f": {"electrons_per_atom": 14.0, "centre_eV": -4.25, "lower_mark_eV": -4.3, "upper_mark_eV": -4.2}, "I 5p": {"electrons_per_atom": 5.5, "centre_eV": -1.19, "lower_mark_eV": -2.3, "upper_mark_eV": -0.3}}, "shares_within_0.3_eV_of_the_valence_band_top_percent": {"I 5p": 99, "Lu 5d": 1, "the rest": 1}, "shares_within_0.3_eV_of_the_conduction_band_bottom_percent": {"Lu 5d": 77, "I 5p": 9, "the rest": 14}, "shares_of_the_highest_filled_state_percent": {"I 5p": 99, "the rest": 1}, "shares_of_the_lowest_empty_state_percent": {"Lu 5d": 74, "I 5p": 8, "the rest": 19}}, "ground_state": {"method": "r²SCAN+rVV10", "program": "our DFT code", "energy_above_hull_meV_per_atom": 12, "magnetic_order": "none"}, "notes_on_the_results": {"notes": ["Part of Lu 5d lies far down, among the s bands, which pull its lower mark down to −11.3 eV, and can pull its centre too, which comes out at −2.69 eV, so neither is given as a value."]}, "run_times": {"this_property": ["Our DFT code, r²SCAN+rVV10 single point with density of states (10 atoms, 4×4×4 k-mesh, 648-point k-mesh for the density of states): 1.9 min on 16 vCPUs (Intel Xeon)."]}}